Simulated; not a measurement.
{"material": "amorphous As₃₁Ge₂₆Ga₁₂Se₃₁", "nominal_atomic_percent": {"As": 31.0, "Ga": 12.0, "Ge": 26.0, "Se": 31.0}, "how_its_cells_were_made": "A learned potential (a NEP) cooled 6 melts of about 100 atoms (starting temperature 1200 K) at 0.7 K/ps, under 0.3 GPa, and another, PET-MAD, annealed them. VASP, in r²SCAN+rVV10 without spin, then relaxed each glass's atoms and volume at 0 K. The melts were cooled under a load, which was chosen to bring six trial glasses near their measured densities. So fast a quench leaves more disorder than a real glass has, and the composition may really crystallise or unmix.", "cell": "Number 6 of 6. One cell's values scatter about the glass's.", "atoms_in_the_cell": {"As": 32, "Ga": 12, "Ge": 27, "Se": 32}, "structure": {"method": "A learned potential's quench, last relaxed in r²SCAN+rVV10 by our DFT code.", "cubic_cell_side_angstrom": 13.856, "positions_angstrom": {"As": [[9.67, 3.76, 4.42], [7.46, 4.92, 4.37], [6.75, 5.43, 2.12], [5.02, 3.75, 1.98], [9.21, 3.89, 10.52], [4.85, 0.42, 11.28], [0.58, 11.93, 9.5], [1.3, 13.34, 11.46], [12.59, 1.73, 13.09], [9.67, 1.52, 6.8], [13.16, 0.14, 1.02], [2.58, 3.49, 4.55], [8.52, 1.57, 4.6], [3.2, 1.65, 9.95], [3.8, 9.03, 8.51], [1.7, 8.24, 7.56], [6.92, 7.06, 9.32], [4.35, 7.14, 5.05], [3.79, 1.57, 13.22], [3.53, 12.18, 11.47], [2.95, 12.8, 7.14], [1.39, 1.33, 4.12], [3.38, 5.38, 8.27], [3.0, 13.68, 0.97], [11.16, 9.15, 0.05], [0.84, 10.33, 6.51], [2.83, 11.19, 5.3], [1.33, 1.56, 1.61], [0.64, 12.29, 13.58], [3.12, 5.29, 1.68], [5.9, 1.94, 0.59], [6.65, 3.08, 7.82]], "Ga": [[6.37, 6.56, 11.6], [13.85, 9.07, 4.59], [10.62, 0.37, 12.32], [7.62, 10.56, 8.32], [8.7, 9.01, 13.43], [1.44, 9.35, 1.72], [3.68, 5.74, 13.17], [3.49, 4.09, 10.43], [5.02, 8.82, 1.11], [13.27, 2.72, 4.08], [7.6, 11.79, 1.68], [10.17, 4.93, 12.51]], "Ge": [[12.63, 7.11, 0.42], [10.9, 7.77, 10.32], [10.8, 11.48, 8.0], [13.02, 10.42, 12.78], [4.93, 0.5, 2.37], [4.51, 1.88, 7.95], [2.79, 3.32, 6.99], [3.01, 11.33, 9.16], [4.76, 6.92, 2.61], [5.81, 5.39, 7.95], [10.86, 3.68, 7.18], [11.07, 10.22, 2.24], [0.44, 2.74, 7.68], [6.58, 2.86, 5.38], [6.59, 6.62, 5.91], [10.3, 8.36, 3.85], [11.32, 3.15, 9.53], [8.34, 8.49, 5.71], [11.61, 0.26, 5.87], [10.79, 4.32, 2.31], [9.19, 6.1, 9.48], [10.64, 3.05, 0.15], [0.59, 7.89, 9.87], [4.64, 2.38, 3.99], [8.56, 0.79, 9.11], [4.36, 9.41, 6.13], [8.08, 11.03, 12.12]], "Se": [[13.03, 4.16, 6.17], [11.42, 11.8, 5.63], [9.96, 12.28, 1.98], [7.41, 9.34, 1.71], [6.73, 12.48, 13.42], [13.4, 10.79, 2.81], [6.47, 10.57, 10.36], [5.47, 4.34, 12.01], [13.06, 10.14, 10.32], [8.93, 1.41, 13.63], [3.48, 10.58, 1.55], [4.64, 8.01, 12.64], [11.95, 7.82, 5.39], [10.2, 11.95, 11.5], [9.87, 6.62, 2.16], [11.53, 1.14, 3.67], [1.85, 5.18, 11.8], [13.66, 0.48, 7.06], [13.14, 4.54, 2.57], [8.32, 6.64, 13.04], [0.73, 8.58, 13.35], [11.02, 0.76, 9.8], [12.12, 6.2, 11.98], [6.66, 10.34, 5.99], [9.57, 9.19, 7.78], [12.52, 6.99, 8.67], [5.17, 13.7, 6.9], [9.53, 5.64, 7.13], [13.67, 3.31, 9.91], [6.29, 12.77, 3.45], [8.57, 12.64, 7.6], [1.41, 7.59, 3.31]]}}, "density": {"method": "The volume that VASP's r²SCAN+rVV10 gave after the learned potential's quench.", "known_error": "It was about 4% under the measured density in 32 chalcogenide glasses and films.", "g_per_cm3": 4.82}, "thermal_conductivity": {"method": "Calculated by the harmonic theory of Allen and Feldman, in r²SCAN+rVV10 without spin, by our plane-wave PAW DFT code. That relaxed the cell's atoms again at its volume, to 0.003 eV/Å, and found its force constants by perturbation theory, at 420 eV and Γ. They were interpolated to 4×4×4 wavevectors. The long-ranged forces of the Born charges are left out in this cell, where the filled and empty levels at that k-point, which may be a defect's, lie within 0.5 eV, and the levels there are smeared by 0.05 eV. A mode's diffusivity sums its couplings to the others by the heat flux, and we gave that sum's delta function a Gaussian's standard deviation of 0.49 meV, which is four spacings of the lower half of the modes. The modes have Bose–Einstein statistics, and the structure is frozen at every temperature. Anharmonicity, the long free paths of sound waves, any electrons' heat and a film's interfaces are left out.", "known_error": "It usually reads low, and it failed its check on changes. For about 35 chalcogenide glasses and films at room temperature, it gave a median of about 0.75 of the measured value, and 0.6 to 1.15 for eight in ten. Most bulk selenides read about 0.7, as did Ge₂Sb₂Te₅, the best-measured film, while one laboratory's films and two Te-rich glasses mostly read high. It followed the changes among bulk Ge–Ga–Se glasses, but among like tellurides it did worse than assuming none. Other temperatures are unchecked, and many such glasses soften or crystallise below 600 K.", "at_300_k_w_per_m_k": 0.217, "along_x_y_and_z_at_300_k_w_per_m_k": [0.213, 0.193, 0.244], "by_temperature_w_per_m_k": {"100 K": 0.19, "150 K": 0.205, "200 K": 0.212, "250 K": 0.215, "300 K": 0.217, "400 K": 0.219, "500 K": 0.22, "600 K": 0.22}}, "run_times": ["r²SCAN+rVV10 relaxation, perturbation theory and Allen–Feldman sums in our DFT code (103 atoms): 2,680 s on 16 vCPUs (AMD EPYC)."]}